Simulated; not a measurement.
{"material": "amorphous Ge₈₁Al₁₂Ti₇ oxide", "family": "optical oxide films and glasses", "design": {"base": "Ge", "second": "Al", "second_percent": 12, "third": "Ti", "third_percent": 7, "fourth": null, "fourth_percent": 0}, "nominal_atomic_percent": {"Al": 4.08, "Ge": 27.55, "O": 65.99, "Ti": 2.38}, "method": "The learned potential PET-MAD-S 1.6 cooled 6 melts of about 100 atoms (starting temperature 3100 to 4100 K) at 69 to 91 K/ps, with its pressure corrected to DFT's, to 45% of their starting temperature, and then to 300 K in a few ps. r²SCAN+rVV10 then relaxed each glass's atoms and volume at 0 K. Springs kept the hot anions from pairing. So fast a quench leaves more disorder than a real glass has, and the composition may really crystallise or unmix. VASP then calculated the cells in r²SCAN+rVV10 at one k-point, without spin. A cell counts as relaxed if no force is over 0.15 eV/Å. A learned potential proposes how the ions follow a strain or a field, and directions in which it slides are pinned. That can leave one cell's modulus a fifth too high. The moduli are Voigt's averages, an upper bound. Neighbours are counted within 1.32 times the cation's usual distance to its three nearest anions, and their means are over the cations. The mean bond length averages each kind of bond's median. The formation energy is from the elements' crystals and molecules, whose runs had their own cutoff and k-meshes, with no correction. The electrons' responses are plain r²SCAN's. The spectrum is of independent electrons on a finer mesh, with the empty bands raised by HSE06's shift. Tauc's line is fitted where α is 30,000 to 200,000 per cm, and no gap is given where it ends well below the cells' lowest transitions. The index is at 633 nm, from ε∞ in a finite field, with that spectrum's dispersion.", "check_against_measurements": {"summary": "Against measurements on dense films and bulk glasses of oxides and oxynitrides, this method's mean error, and its root-mean-square error in a change, were: density 1% low and 5% (45 cases); Young's modulus 18% low and 21% (29 cases); index 1% high and 3% (34 cases); dielectric constant κ 3% low and 37% (76 cases); Tauc gap 13% low and 23% (31 cases, and 1 with no value). Over amorphous materials of all sorts, they were 1% high and 2% for 50 bond lengths, and 1% high and 13% for 53 coordination numbers. No formation energy or thermal conductivity was compared.", "properties": {"density": {"bar": "met", "least_change_taken_as_resolved": "12%"}, "Young's modulus": {"bar": "missed, with an error in a change of 21% (23% among films), against a bar of 11% and 64% for predicting no change", "least_change_taken_as_resolved": "26%"}, "refractive index": {"bar": "missed, with an error in a change of 4.1% among films, against a bar of 3.5% and 19% for predicting no change", "least_change_taken_as_resolved": "7%"}, "dielectric constant κ": {"bar": "missed, with an error in a change of 37% (45% among films), against a bar of 15% and 90% for predicting no change", "least_change_taken_as_resolved": "57%"}, "Tauc gap": {"bar": "missed, with an error in a change of 23%, against a bar of 9% and 39% for predicting no change", "least_change_taken_as_resolved": "26%"}, "mean bond length": {"bar": "missed, with an error in a change of 2.7% among films, against a bar of 2% and 22% for predicting no change", "least_change_taken_as_resolved": "4%"}, "mean coordination number": {"bar": "missed, with an error in a change of 13% (15% among films), against a bar of 10% and 69% for predicting no change", "least_change_taken_as_resolved": "17%"}}}, "density_g_per_cm3": {"mean": 3.601, "standard_error": 0.09, "cells": 6}, "youngs_modulus_gpa": {"mean": 48.894, "standard_error": 2.404, "cells": 6}, "refractive_index": {"mean": 1.651, "standard_error": 0.016, "cells": 4}, "static_dielectric_constant": {"mean": 6.046, "standard_error": 0.202, "cells": 4}, "tauc_gap_ev": {"mean": 5.013, "standard_error": 0.076, "cells": 4}, "mean_coordination": {"mean": 4.103, "standard_error": 0.018, "cells": 6}, "mean_bond_length_angstrom": {"mean": 1.761, "standard_error": 0.002, "cells": 6}, "formation_energy_ev_per_atom": {"mean": -1.953, "standard_error": 0.013, "cells": 6}, "reuss_lower_bound_on_youngs_modulus_gpa": 36.547, "neighbours": {"Al": {"O": {"number": 4.042, "median_distance_angstrom": 1.75}}, "Ge": {"O": {"number": 4.048, "median_distance_angstrom": 1.753}}, "O": {"Al": {"number": 0.246, "median_distance_angstrom": 1.75}, "Ge": {"number": 1.695, "median_distance_angstrom": 1.753}, "Ti": {"number": 0.173, "median_distance_angstrom": 1.85}}, "Ti": {"O": {"number": 4.857, "median_distance_angstrom": 1.85}}}, "spectrum": {"note": "Near and below the gap it includes the defect states that so fast a quench leaves.", "photon_energy_ev": [4.0, 4.5, 5.0, 5.5, 6.0, 6.5, 7.0, 7.5, 8.0], "epsilon_2": [0.0, 0.0, 0.033, 0.204, 0.669, 1.248, 1.565, 1.712, 1.78]}, "notes_on_the_results": {"remarks": ["HSE06's highest filled and lowest empty levels at Γ, which may be a defect's, lie 4.54, 4.82, 4.67, 4.52 eV apart in the cells. It puts the six levels on each side of the gap 1.33 eV further apart, on average, than r²SCAN does.", "Tauc's line is fitted to the cells' mean r²SCAN spectrum of independent electrons, raised by that much, where α is 30,000 to 200,000 cm⁻¹. α first reaches 10,000 cm⁻¹ at 5.25 eV and 100,000 cm⁻¹ at 6.00 eV.", "The cells' own indices are 1.615, 1.665, 1.637, 1.686, and those cells' mean density is 3.478 g/cm³."]}, "run_times": ["melt and quench on the learned potential PET-MAD-S 1.6 (with VASP's single points, to correct its pressure), 6 runs (97 to 100 atoms): 3,890 to 18,913 s each on 4 vCPUs (AMD EPYC, Intel Xeon).", "r²SCAN+rVV10 relaxation in VASP, 6 runs (97 to 100 atoms): 973 to 2,611 s each on 16 vCPUs (AMD EPYC, Intel Xeon).", "r²SCAN response to a field in VASP, 4 runs (100 atoms): 1,407 to 3,068 s each on 16 vCPUs (AMD EPYC, Intel Xeon).", "r²SCAN response to a field in VASP (again, by damped steps, as the Born charges had missed their sum rule), 2 runs (100 atoms): 3,351 to 4,932 s each on 16 vCPUs (AMD EPYC).", "r²SCAN+rVV10 force constants in VASP, 4 runs (100 atoms): 1,453 to 2,046 s each on 16 vCPUs (AMD EPYC, Intel Xeon).", "r²SCAN+rVV10 elastic constants in VASP, 6 runs (97 to 100 atoms): 1,762 to 3,592 s each on 16 vCPUs (AMD EPYC, Intel Xeon).", "HSE06 levels in VASP, 4 runs (100 atoms): 287 to 363 s each on 16 vCPUs (AMD EPYC, Intel Xeon).", "r²SCAN optical spectrum in VASP, 4 runs (100 atoms): 975 to 1,537 s each on 16 vCPUs (AMD EPYC)."]}